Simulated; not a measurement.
{"formula": "TiTe2", "space_group": "P-3m1", "property": "relaxed structure and ground state", "method": {"name": "optB86b-vdW", "program": "VASP 6.6.1", "in_general": "The crystal is relaxed with density functional theory in VASP, a plane-wave PAW code, using optB86b-vdW, a nonlocal van der Waals functional, with spin. DFT starts from a learned potential's guess (PET-MAD or PET-OMat) where that lies near the starting structure, and from the starting structure too where the guess goes far. A few collinear magnetic orders are tried wherever a moment survives, and the relaxation keeps the starting symmetry unless such an order lowers it. All this is at 0 K, for perfectly ordered crystals, without zero-point energy, spin–orbit coupling or a Hubbard U. VASP gives the energies, forces and stresses, and our own optimiser moves the atoms and the cell, with the stress corrected for the finite cutoff."}, "structure": {"cell": {"a": 3.748, "c": 6.529}, "sites": [["Ti", "1a", 0, 0, 0], ["Te", "2d", "1/3", "2/3", 0.2638]], "relaxed_in": "optB86b-vdW", "starting_structure": "a measured one from the Crystallography Open Database", "before_relaxation": {"space_group": "P-3m1", "cell": {"a": 3.777, "c": 6.498}, "sites": [["Ti", "1a", 0, 0, 0], ["Te", "2d", "1/3", "2/3", 0.2628]]}}, "values": {"volume_Å3_per_atom": 26.48, "density_g_per_cm3": 6.33, "formation_energy_eV_per_atom": -0.714, "band_gap_eV": 0.0, "magnetic_order": "none"}, "measured": ["Measured at an unlisted temperature: a = 3.777 Å and c = 6.498 Å (Arnaud and Chevreton, Journal of Solid State Chemistry, 1981; COD 1008063). The relaxed volume is 1.1% smaller. In the measured cell, the relaxed fractional coordinates put every atom within 0.01 Å of its measured place."], "notes_on_the_results": {"notes": ["Relaxed TiTe₂: space group P-3m1, 3 atoms in the primitive cell, 26.48 Å³ per atom, 6.33 g/cm³", "Neighbours: Ti has 6 Te at 2.77 Å [TiTe₆ octahedron, angles 85 to 95°]. Te has 3 Ti at 2.77 Å. The shortest Ti–Ti distance is 3.75 Å.", "The strongest bonds, judged by their lengths, form layers, and the shortest contact between those is Te–Te at 3.77 Å.", "Formation energy: −0.714 eV per atom, from ω-Ti (space group P6/mmm; optB86b-vdW puts this form 11 meV per atom lower than hcp Ti) and trigonal Te (space group P3_121).", "Magnetism: no moments. No lower state came from starting with parallel spins.", "Band gap (optB86b-vdW): none, so it is a metal. The density of states at the Fermi level, averaged over about 0.1 eV, is 0.52 per eV per atom."]}, "run_times": {"this_calculation": ["VASP, optB86b-vdW single point, 3 runs (3 atoms, light settings): from 15 s (375 k-points) to 38 s (375 k-points, spin-polarised) on 16 vCPUs, summing to 69 s.", "The learned potential PET-OMat, finite-difference Hessian to precondition DFT's relaxation, 2 runs (3 atoms): 7 to 11 s each on 4 vCPUs (AMD EPYC).", "VASP, optB86b-vdW relaxation, 2 runs (3 atoms): 1.9 min (288 k-points, 6 steps) and 3.0 min (1,536 k-points, 3 steps) on 16 vCPUs.", "VASP, optB86b-vdW single point with band energies (3 atoms, 648 k-points, bands at 161 k-points): 52 s on 16 vCPUs (Intel Xeon).", "Together these used 1.9 vCPU-hours."]}}